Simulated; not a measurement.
{"formula": "CuP2O6", "space_group": "C2/c", "property": "infrared spectrum", "method": {"name": "r²SCAN, from the harmonic vibrations at Γ and the Born charges, with those charges from Berry phases, and with the electronic permittivity in HSE06", "program": "dft", "known_error": "In our tests of r²SCAN on 200 measured infrared and Raman lines of 41 crystals, half of the frequencies were within 1.6% and nine in ten within 7%, soft ones worst, but no intensity was compared with a measurement; none of those tests was on a magnet."}, "notes": ["In our tests HSE06's electronic permittivity was 5% below the measured one in MnO, and 7 to 25% below PBEsol+U's in four oxides.", "By symmetry, the optical modes are 13Ag + 14Bg, seen in Raman spectra alone; and 12Au + 12Bu, seen in infrared spectra alone.", "Only a few kinds of bond are examined in naming a mode's motion, so it may also stretch others.", "The lines are at their harmonic, transverse frequencies. Stability away from Γ wasn't calculated. Intensities are areas, averaged over directions and for a mole of the formula as it's written. A relative one has the largest as 100, and is null where symmetry forbids the line. Brackets give the direction of the field that is absorbed. Only the main shares of the kinetic energy are given.", "The remaining notes are on the crystal's structure and ground state.", "A crystal with this formula and space group has been made, but this one began from another, predicted structure, and needn't have the same arrangement of atoms.", "r²SCAN can choose the wrong magnetic order, or give one to a crystal that really has none."], "caution": "The crystal's structure or ground state is in some doubt; see the notes after the results.", "structure": {"cell": {"a": 10.481, "b": 11.405, "c": 4.65, "beta": 111.29}, "sites": [["Cu", "4e", 0, 0.2095, 0.25], ["P", "8f", 0.2125, 0.4227, 0.5055], ["O", "8f", 0.1232, 0.3217, 0.5106], ["O", "8f", 0.1364, 0.0899, 0.3457], ["O", "8f", 0.1679, 0.4655, 0.1567]], "relaxed_in": "r²SCAN", "starting_structure": "a calculated one from the Alexandria database"}, "values": {"infrared_active_lines": 24, "strongest_line_cm-1": 1232, "its_intensity_km_per_mol": 1967, "total_intensity_km_per_mol": 6797, "highest_polar_longitudinal_frequency_cm-1": 1357, "lines": [{"frequency_cm-1": 49, "symmetry": "Ag", "relative_intensity": null, "raman_active": true, "kinetic_energy": "O 60%, P 39%"}, {"frequency_cm-1": 81, "symmetry": "Bg", "relative_intensity": null, "raman_active": true, "kinetic_energy": "Cu 61%, O 36%"}, {"frequency_cm-1": 91, "symmetry": "Bg", "relative_intensity": null, "raman_active": true, "kinetic_energy": "O 80%"}, {"frequency_cm-1": 102, "symmetry": "Ag", "relative_intensity": null, "raman_active": true, "kinetic_energy": "O 50%, Cu 36%"}, {"frequency_cm-1": 128, "symmetry": "Bg", "relative_intensity": null, "raman_active": true, "kinetic_energy": "Cu 38%, O 37%, P 25%"}, {"frequency_cm-1": 131, "symmetry": "Bu (⊥ b)", "relative_intensity": 0, "raman_active": false, "kinetic_energy": "Cu 62%, O 23%"}, {"frequency_cm-1": 150, "symmetry": "Au (∥ b)", "relative_intensity": 0, "raman_active": false, "kinetic_energy": "O 95%"}, {"frequency_cm-1": 173, "symmetry": "Bu (⊥ b)", "relative_intensity": 0, "raman_active": false, "kinetic_energy": "O 96%"}, {"frequency_cm-1": 179, "symmetry": "Ag", "relative_intensity": null, "raman_active": true, "kinetic_energy": "O 80%, P 20%"}, {"frequency_cm-1": 183, "symmetry": "Bg", "relative_intensity": null, "raman_active": true, "kinetic_energy": "O 66%, Cu 25%"}, {"frequency_cm-1": 189, "symmetry": "Au (∥ b)", "relative_intensity": 0, "raman_active": false, "kinetic_energy": "O 84%"}, {"frequency_cm-1": 230, "symmetry": "Ag", "relative_intensity": null, "raman_active": true, "kinetic_energy": "O 76%, Cu 23%"}, {"frequency_cm-1": 232, "symmetry": "Bu (⊥ b)", "relative_intensity": 4, "raman_active": false, "kinetic_energy": "O 69%, Cu 27%"}, {"frequency_cm-1": 248, "symmetry": "Bg", "relative_intensity": null, "raman_active": true, "kinetic_energy": "O 49%, Cu 39%"}, {"frequency_cm-1": 274, "symmetry": "Au (∥ b)", "relative_intensity": 2, "raman_active": false, "kinetic_energy": "O 47%, Cu 40%"}, {"frequency_cm-1": 284, "symmetry": "Bu (⊥ b)", "relative_intensity": 2, "raman_active": false, "kinetic_energy": "O 78%"}, {"frequency_cm-1": 318, "symmetry": "Ag", "relative_intensity": null, "raman_active": true, "kinetic_energy": "O 70%, Cu 20%"}, {"frequency_cm-1": 320, "symmetry": "Bu (⊥ b)", "relative_intensity": 5, "raman_active": false, "kinetic_energy": "O 65%, Cu 25%"}, {"frequency_cm-1": 327, "symmetry": "Ag", "relative_intensity": null, "raman_active": true, "kinetic_energy": "O 81%"}, {"frequency_cm-1": 349, "symmetry": "Bg", "relative_intensity": null, "raman_active": true, "kinetic_energy": "O 70%, Cu 16%"}, {"frequency_cm-1": 360, "symmetry": "Bu (⊥ b)", "relative_intensity": 5, "raman_active": false, "kinetic_energy": "O 87%"}, {"frequency_cm-1": 368, "symmetry": "Au (∥ b)", "relative_intensity": 6, "raman_active": false, "kinetic_energy": "O 68%, Cu 17%, P 15%"}, {"frequency_cm-1": 393, "symmetry": "Au (∥ b)", "relative_intensity": 4, "raman_active": false, "kinetic_energy": "O 96%"}, {"frequency_cm-1": 401, "symmetry": "Ag", "relative_intensity": null, "raman_active": true, "kinetic_energy": "O 78%, P 20%"}, {"frequency_cm-1": 408, "symmetry": "Bg", "relative_intensity": null, "raman_active": true, "kinetic_energy": "O 97%"}, {"frequency_cm-1": 461, "symmetry": "Bg", "relative_intensity": null, "raman_active": true, "kinetic_energy": "O 56%, P 37%"}, {"frequency_cm-1": 461, "symmetry": "Au (∥ b)", "relative_intensity": 2, "raman_active": false, "kinetic_energy": "O 68%, P 29%"}, {"frequency_cm-1": 481, "symmetry": "Bu (⊥ b)", "relative_intensity": 29, "raman_active": false, "kinetic_energy": "O 53%, P 46%"}, {"frequency_cm-1": 488, "symmetry": "Ag", "relative_intensity": null, "raman_active": true, "kinetic_energy": "O 61%, P 38%"}, {"frequency_cm-1": 497, "symmetry": "Bg", "relative_intensity": null, "raman_active": true, "kinetic_energy": "O 92%"}, {"frequency_cm-1": 510, "symmetry": "Au (∥ b)", "relative_intensity": 2, "raman_active": false, "kinetic_energy": "O 75%, P 23%"}, {"frequency_cm-1": 594, "symmetry": "Au (∥ b)", "relative_intensity": 6, "raman_active": false, "kinetic_energy": "O 66%, P 32%"}, {"frequency_cm-1": 598, "symmetry": "Bu (⊥ b)", "relative_intensity": 1, "raman_active": false, "kinetic_energy": "O 61%, P 33%"}, {"frequency_cm-1": 599, "symmetry": "Bg", "relative_intensity": null, "raman_active": true, "kinetic_energy": "O 63%, P 33%"}, {"frequency_cm-1": 605, "symmetry": "Ag", "relative_intensity": null, "raman_active": true, "kinetic_energy": "O 61%, P 32%"}, {"frequency_cm-1": 687, "symmetry": "Bu (⊥ b)", "relative_intensity": 8, "raman_active": false, "kinetic_energy": "O 66%, P 34%"}, {"frequency_cm-1": 710, "symmetry": "Ag", "relative_intensity": null, "raman_active": true, "kinetic_energy": "O 65%, P 34%"}, {"frequency_cm-1": 776, "symmetry": "Au (∥ b)", "relative_intensity": 3, "raman_active": false, "kinetic_energy": "P 73%, O 27%", "motion": "stretches P–O"}, {"frequency_cm-1": 783, "symmetry": "Bg", "relative_intensity": null, "raman_active": true, "kinetic_energy": "P 73%, O 27%", "motion": "stretches P–O"}, {"frequency_cm-1": 897, "symmetry": "Bu (⊥ b)", "relative_intensity": 64, "raman_active": false, "kinetic_energy": "O 86%", "motion": "stretches P–O"}, {"frequency_cm-1": 897, "symmetry": "Ag", "relative_intensity": null, "raman_active": true, "kinetic_energy": "O 86%", "motion": "stretches P–O"}, {"frequency_cm-1": 1045, "symmetry": "Au (∥ b)", "relative_intensity": 49, "raman_active": false, "kinetic_energy": "O 84%, P 16%", "motion": "stretches P–O"}, {"frequency_cm-1": 1053, "symmetry": "Bg", "relative_intensity": null, "raman_active": true, "kinetic_energy": "O 84%, P 16%", "motion": "stretches P–O"}, {"frequency_cm-1": 1085, "symmetry": "Bg", "relative_intensity": null, "raman_active": true, "kinetic_energy": "O 84%, P 16%", "motion": "stretches P–O"}, {"frequency_cm-1": 1090, "symmetry": "Au (∥ b)", "relative_intensity": 43, "raman_active": false, "kinetic_energy": "O 87%", "motion": "stretches P–O"}, {"frequency_cm-1": 1169, "symmetry": "Bu (⊥ b)", "relative_intensity": 4, "raman_active": false, "kinetic_energy": "O 73%, P 27%", "motion": "stretches P–O"}, {"frequency_cm-1": 1197, "symmetry": "Ag", "relative_intensity": null, "raman_active": true, "kinetic_energy": "O 72%, P 28%", "motion": "stretches P–O"}, {"frequency_cm-1": 1214, "symmetry": "Bg", "relative_intensity": null, "raman_active": true, "kinetic_energy": "O 58%, P 42%", "motion": "stretches P–O"}, {"frequency_cm-1": 1232, "symmetry": "Bu (⊥ b)", "relative_intensity": 100, "raman_active": false, "kinetic_energy": "O 57%, P 43%", "motion": "stretches P–O"}, {"frequency_cm-1": 1254, "symmetry": "Ag", "relative_intensity": null, "raman_active": true, "kinetic_energy": "O 58%, P 42%", "motion": "stretches P–O"}, {"frequency_cm-1": 1313, "symmetry": "Au (∥ b)", "relative_intensity": 5, "raman_active": false, "kinetic_energy": "O 60%, P 40%", "motion": "stretches P–O"}]}, "ground_state": {"method": "r²SCAN", "program": "dft", "energy_above_hull_meV_per_atom": 31, "magnetic_order": "antiferromagnetic", "kind_of_order_is_decided_in_this_method": false}, "notes_on_the_results": {"notes": ["The Born charges, as means over directions and each element's atoms, are 2.04 for Cu, 3.77 for P and −1.60 for O. A line's dipole needn't follow from the mean Born charges, since their principal values run from 0.84 to 2.88 for Cu and from −3.33 to −0.84 for O.", "The remaining notes are on the crystal's structure and ground state.", "The crystal lies 31 meV per atom above another structure of this formula, a measured one (COD 1007060) in space group C2/c too but with its atoms arranged differently.", "The magnetic order is undecided, since the lowest states are too close to rank with confidence.", "The gap depends on the order: in r²SCAN and on the same k-points, another state, with a net moment of 1.0 μB per formula unit, has a gap that is 0.08 eV narrower.", "Without a U, the gap in r²SCAN of a compound with moments on an open d shell can be several times too narrow."]}, "run_times": {"this_property": ["r²SCAN finite-difference Γ-point phonons with their ground state (18 atoms, 72 k-points, spin-polarised): 17 min on 16 vCPUs (Intel Xeon).", "r²SCAN single point with Berry-phase polarisation, 28 runs (18 atoms, 112 k-points, spin-polarised): 10 to 50 s each on 16 vCPUs, summing to 12 min.", "HSE06 single point (18 atoms, 24 k-points, spin-polarised): 45 s on 16 vCPUs (Intel Xeon).", "HSE06 DFPT permittivity and Born charges with their ground state (18 atoms, 24 k-points, further k-points of its own for the field's response, spin-polarised): 3.5 min on 32 vCPUs (Intel Xeon).", "Together these used 9.9 vCPU-hours."]}}